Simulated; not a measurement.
{"formula": "Ca(N2H4)2(BH4)2", "space_group": "C2/m", "property": "relaxed structure and formation energy", "method": {"name": "r²SCAN+rVV10", "program": "dft", "known_error": "On molecular and organic crystals with hydrogen in our tests, none with a Hubbard U, it put 14 formation energies 0.1 eV per atom below their measured enthalpies, and made volumes 5% too small, on average. Its competing phases and elements may have used any of our builds. Put on one zero, their energies agreed within 0.13 meV per atom in nine of ten, but about one magnetic run in fifty ended in another state."}, "notes": ["A learned potential took the relaxation's first steps, and DFT finished it. No distortion of lower symmetry was looked for, except any that an order of spins or orbitals brings, so the crystal may be unstable against one.", "The hull is built from a list of measured and predicted phases of these elements, in the same method. Most of those were relaxed by a learned potential and then loosely by DFT, which in a few left the potential's cell as it was.", "The formation energy leaves out zero-point energy, which matters with so much hydrogen, and in our tests those of compounds rich in N–H bonds lay 0.06 to 0.19 eV per atom below their measured enthalpies.", "A label such as H1 counts that element's sites, in the structure's order.", "The formation energy is relative to fcc Ca, α-rhombohedral B, N₂ molecules and H₂ molecules.", "Our list of phases has no other structure of this formula, so none was compared.", "The gap in r²SCAN+rVV10 is typically 20 to 30% too narrow, by our tests."], "structure": {"cell": {"a": 9.799, "b": 8.539, "c": 4.561, "beta": 109.42}, "sites": [["Ca", "2a", 0, 0, 0], ["B", "4i", 0.2877, 0, 0.0165], ["N", "8j", 0.0479, 0.2095, 0.4087], ["H", "4i", 0.2923, 0, 0.7516], ["H", "4i", 0.4087, 0, 0.2072], ["H", "8j", 0.0456, 0.3181, 0.3124], ["H", "8j", 0.1493, 0.1949, 0.5643], ["H", "8j", 0.224, 0.118, 0.0556]], "relaxed_in": "r²SCAN+rVV10", "before_relaxation": {"source": "a calculated one from the Materials Cloud three-dimensional crystals database, as copied in the data set Massive Atomic Diversity", "space_group": "C2/m", "cell": {"a": 9.759, "b": 8.49, "c": 4.568, "beta": 109.77}, "sites": [["Ca", "2a", 0, 0, 0], ["B", "4i", 0.2885, 0, 0.012], ["N", "8j", 0.0485, 0.2076, 0.412], ["H", "4i", 0.2976, 0, 0.7491], ["H", "4i", 0.4099, 0, 0.2115], ["H", "8j", 0.0486, 0.3181, 0.3164], ["H", "8j", 0.1513, 0.1888, 0.5702], ["H", "8j", 0.2233, 0.1199, 0.0456]]}}, "values": {"formation_energy_eV_per_atom": -0.296, "energy_above_hull_meV_per_atom": 180, "cohesive_energy_eV_per_atom": 3.4, "band_gap_eV": 6.18, "gap_is_direct": false, "least_direct_gap_eV": 6.25, "density_g_per_cm3": 1.24, "volume_Å3_per_atom": 7.82, "magnetic_order": "none", "dimensions_of_bonding": 1, "is_polar": false, "nearest_neighbours_Å": {"N–H": 1.02, "B–H": 1.22, "Ca–H": 2.35}, "neighbours": {"Ca": "4 H at 2.35 Å and 4 N at 2.51 Å", "B": "4 H (2 at 1.22 and 2 at 1.23 Å)", "N": "2 H at 1.02 Å (107° apart), 1 N at 1.45 Å and 1 Ca at 2.51 Å", "H1 and H2": "1 B at 1.22 Å", "H3": "1 N at 1.02 Å", "H4": "1 N at 1.02 Å, facing 1 N at 3.04 Å (N–H···N 135°, beyond van der Waals contact)", "H5": "1 B at 1.23 Å and 1 Ca at 2.35 Å"}, "shortest_distances_of_other_pairs_Å": {"Ca–B": 2.8}, "lowest_mixture_of_other_formulas": [{"formula": "Ca(NH3)2(BH4)2", "space_group": "Pbcn", "share_of_atoms": 0.62, "formation_energy_eV_per_atom": -0.429, "structure_is_from": "the Materials Project"}, {"formula": "NH3", "space_group": "P2_13", "share_of_atoms": 0.261, "formation_energy_eV_per_atom": -0.365, "structure_is_from": "the Materials Project"}, {"formula": "Ca(NH2)2", "space_group": "P2_1/c", "share_of_atoms": 0.076, "formation_energy_eV_per_atom": -0.711, "structure_is_from": "the Materials Project"}, {"formula": "BN", "space_group": "P6_3/mmc", "share_of_atoms": 0.043, "formation_energy_eV_per_atom": -1.409, "structure_is_from": "the Materials Project"}], "energy_above_that_mixture_meV_per_atom": 180}, "notes_on_the_results": {"notes": ["The strongest bonds, judged by their lengths, form chains, and the shortest contact between those is H–H at 2.00 Å. Between atoms other than H it is B–N at 3.58 Å.", "No moments survive from a start with parallel spins.", "The band gap is indirect, from a point near k = (0.29, 0, −0.33) to the zone-boundary point k = (0, 0, 0.5). The least direct gap lies at a point near k = (0, 0.12, 0.5). Here k is in the reciprocal axes of the conventional cell."]}, "run_times": {"relaxation_and_ground_state": ["The learned potential PET-MAD, first guess at the structure, which DFT may not use (23 atoms): 22 s on 4 vCPUs (AMD EPYC).", "r²SCAN+rVV10 single point (23 atoms, 48 k-points, spin-polarised): 5 s on 16 vCPUs (AMD EPYC).", "r²SCAN+rVV10 relaxation, 2 runs (23 atoms): 8 s (256 k-points, 2 steps) and 11 s (48 k-points, 11 steps) on 16 vCPUs (AMD EPYC).", "r²SCAN+rVV10 single point with band energies, 3 runs (23 atoms, 60 k-points): from 6 s (bands at 70 k-points) to 7 s (bands at 61 k-points) on 16 vCPUs (AMD EPYC), summing to 20 s.", "Together these used 13 vCPU-minutes."]}}